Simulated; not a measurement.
{"formula": "NaTlTcF6", "space_group": "P-31c", "property": "band gap", "method": {"name": "HSE06, without phonons or spin–orbit coupling", "program": "dft", "known_error": "In our one test on a magnet of a 4d or 5d metal HSE06's gap was about 2 eV wider than the measured one, and in 44 magnetic insulators of 3d metals it missed by 0.7 eV on average."}, "notes": ["HSE06's band edges were sought on its k-mesh, at points where the ground state's bands lie at or near their edges, and where its own levels pointed to a narrower gap. So a place that symmetry doesn't fix is usually taken from those bands, and is only rough.", "Excitations within a partly filled d shell can absorb light far below this gap.", "Spin–orbit coupling, which is left out, may change this gap.", "Coordinates of k are in the reciprocal axes of the conventional cell.", "The remaining notes are on the crystal's structure and ground state.", "r²SCAN can choose the wrong magnetic order, or give one to a crystal that really has none."], "caution": "The crystal's structure or ground state is in some doubt; see the notes after the results.", "values": {"band_gap_eV": 4.3, "gap_type": "indirect, but nearly direct", "valence_top_at": "near k = (0.66, −0.33, 0.13)", "conduction_bottom_at": "L", "least_direct_gap_eV": 4.32, "least_direct_gap_at": "near k = (0.66, −0.33, 0.13)", "band_gap_with_spin_orbit_eV": null}, "structure": {"cell": {"a": 5.737, "c": 11.509}, "sites": [["Na", "2c", "1/3", "2/3", 0.25], ["Tl", "2b", 0, 0, 0], ["Tc", "2d", "2/3", "1/3", 0.25], ["F", "12i", 0.0461, 0.3937, 0.6549]], "relaxed_in": "r²SCAN", "starting_structure": "a calculated one from the Alexandria database"}, "ground_state": {"method": "r²SCAN", "program": "dft", "energy_above_hull_meV_per_atom": 25, "band_gap_eV": 2.83, "band_gap_with_spin_orbit_eV": 2.74, "magnetic_order": "antiferromagnetic", "kind_of_order_is_decided_in_this_method": false}, "notes_on_the_results": {"notes": ["HSE06 with spin–orbit coupling isn't set up here for magnets. The change that the coupling makes in r²SCAN would leave a gap of 4.21 eV, but what it does to this partly filled shell there needn't hold in HSE06.", "The remaining notes are on the crystal's structure and ground state.", "The magnetic order is undecided, since the lowest states are too close to rank with confidence.", "The gap depends on the order: in r²SCAN and on the same k-points, another state, with a net moment of 3.0 μB per formula unit, has a gap that is 0.17 eV narrower."]}, "run_times": {"this_property": ["HSE06 single point with band energies (18 atoms, 32 k-points, bands at 1 k-point, spin-polarised): 83 s on 16 vCPUs (Intel Xeon)."]}}